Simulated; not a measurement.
{"formula": "Y2Ni4Ga3Sn", "space_group": "P-4m2", "property": "Mössbauer parameters", "of": {"nucleus": "119Sn"}, "method": {"name": "r²SCAN", "program": "dft", "known_error": "In our tests its isomer shifts missed 27 measured ones by 0.12 mm/s on average, and its splittings were typically a quarter off, and too large for tin(II)."}, "notes": ["The parameters are for atoms at rest. Velocities are for the γ ray of 23.87 keV. The splitting has the sign of eQVzz, for the excited level's tabulated quadrupole moment Q of −132 mb (Stone, IAEA, INDC(NDS)-0833, 2021).", "The hyperfine field rests on the calculated magnetic order, leaves out its orbital and dipolar parts, and isn't given as a value. At Sb in Pd₂MnSb it was 15% too large (Phys. Rev. C 13, OSTI 7362589).", "The isomer shift is against CaSnO₃ or SnO₂, from the density at the nucleus by a straight line that is fitted to the measured shifts of 27 sites. How well it ranks similar crystals hasn't been tested.", "Spin–orbit coupling is left out, which can move the gradients at and beside Sn. In our tests it moved some heavy elements' by next to nothing, and Bi's in Bi₂Se₃ by over half.", "The gradients are those of the magnetic state, whose order, uneven filling of the orbitals or slight distortion can give a site a gradient or an asymmetry that the structure's symmetry forbids."], "caution": "The crystal's structure or ground state is in some doubt; see the notes after the results.", "values": {"sites": {"Sn": {"isomer_shift_mm_per_s": 1.57, "quadrupole_splitting_mm_per_s": 0.81, "Vzz_1e21_V_per_m2": -9.81, "asymmetry": 0, "Vzz_axis": "along c", "contact_hyperfine_field_T": null}}}, "structure": {"cell": {"a": 4.107, "c": 9.92}, "sites": [["Y", "2g", 0, 0.5, 0.2387], ["Ni", "1a", 0, 0, 0], ["Ni", "1b", 0.5, 0.5, 0], ["Ni", "2g", 0, 0.5, 0.6446], ["Ga", "1c", 0.5, 0.5, 0.5], ["Ga", "2g", 0, 0.5, 0.8796], ["Sn", "1d", 0, 0, 0.5]], "relaxed_in": "r²SCAN", "starting_structure": "a calculated one from the Alexandria database"}, "ground_state": {"method": "r²SCAN", "program": "dft", "energy_above_hull_meV_per_atom": 39, "magnetic_order": "ferromagnetic", "kind_of_order_is_decided_in_this_method": false}, "notes_on_the_results": {"notes": ["At Sn the calculation gives a contact hyperfine field of −1.1 T, counted as positive along the crystal's net spin moment.", "By Löwdin's projections, Sn's valence shell holds 1.27 s and 2.95 p electrons, of which the p orbital along the axis of Vzz holds 1.11 electrons, and the two across it 0.92 each on average. These counts move charge from anions to cations, so they compare only between sites with like neighbours, and to about 0.03 electron. In our tests an imbalance of under 0.2 electron followed the gradient poorly. In a few test crystals an s electron was worth about +3.6 mm/s of shift, and a p electron −0.4.", "The remaining notes are on the crystal's structure and ground state.", "The magnetic order is undecided, since the lowest states are too close to rank with confidence. DFT often gives a metal weak moments that the real one lacks, so this one's may not be real."]}, "run_times": {"this_property": ["r²SCAN single point with electric field gradients, 2 runs (10 atoms, spin-polarised): 72 s (1,152 k-points) and 2.4 min (2,352 k-points) on 16 vCPUs (AMD EPYC).", "r²SCAN single point (10 atoms, 576 k-points, spin-polarised): 47 s on 16 vCPUs (AMD EPYC).", "Together these used 70 vCPU-minutes."]}}